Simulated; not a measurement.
{"formula": "Zr2WO4(PO4)2", "space_group": "Pbcn", "property": "point defect", "of": {"defect": "Nb on Zr's site"}, "method": {"name": "HSE06 supercell at one k-point, with the atoms held where r²SCAN left them after a search in PBEsol, and corrected for its size", "program": "VASP 6.6.1, with our DFT code for the band gap and the permittivities, and pydefect 0.10.1 for the correction"}, "notes": ["Charges from +1 to −1 were calculated, in a supercell of 68 atoms whose images lie 9.2 Å apart. There, at one mean-value k-point, away from Γ, VASP relaxed ten defect structures with PBEsol, and then, with r²SCAN, the best at each charge that the defect held. A relaxation stops, often at its first step in the second functional, once it is predicted to gain under 4 meV more in the first or 8 meV in the second, and that gain is counted. One that runs out of steps may have up to 50 meV left. The size correction (after Kumagai and Oba) uses a static permittivity of 8.0 to 9.4 by axis.", "Where Nb has a partly filled d or f shell, its levels are less sure, since its structures and spins come from semilocal functionals, and a hybrid too can misplace such a shell.", "Each charge's spin was chosen at a k-point that splits degenerate levels, and in PBEsol unless another came close there, so a higher one may be the true one. Only the nearest neighbours are listed, so longer bonds may be left out.", "In such a compound of W, HSE06's gap may be too wide as well as too narrow, and the levels' depths err with it.", "The remaining notes are on the crystal's structure and ground state.", "In a wide-gap oxide of Ti, V, Nb, Ta, Mo or W, the gap in r²SCAN is typically 0 to 15% below the measured edge of absorption, by our tests."], "caution": "Some of these results are doubtful; see the notes after them.", "values": {"host_band_gap_eV": 5.28, "stable_charges": null, "transition_levels": [{"charges": "+1/0", "above_valence_band_eV": 3.54, "below_conduction_band_eV": 1.74}, {"charges": "0/-1", "above_valence_band_eV": null, "below_conduction_band_eV": null}]}, "structure": {"cell": {"a": 12.385, "b": 9.23, "c": 9.407}, "sites": [["Zr", "8d", 0.1307, 0.226, 0.0479], ["W", "4c", 0, 0.5384, 0.25], ["P", "8d", 0.1433, 0.1169, 0.3947], ["O", "8d", 0.0279, 0.1698, 0.4168], ["O", "8d", 0.0701, 0.3503, 0.8727], ["O", "8d", 0.0939, 0.4263, 0.1602], ["O", "8d", 0.1517, 0.0449, 0.9289], ["O", "8d", 0.1764, 0.1412, 0.239], ["O", "8d", 0.2192, 0.2008, 0.4935]], "relaxed_in": "r²SCAN", "starting_structure": "a calculated one from the Materials Project"}, "ground_state": {"method": "r²SCAN", "program": "our DFT code", "energy_above_hull_meV_per_atom": 5, "magnetic_order": "none"}, "notes_on_the_results": {"notes": ["VASP then ran HSE06 on three of the defect's structures and on the perfect cell, with the atoms held. Those are the states that were stable in r²SCAN or might become so, with any other spin that lay lowest in PBEsol but that neither of the two could hold, and the hybrid hasn't tested any other charge. The valence-band top is the perfect cell's highest level, moved by r²SCAN's step from its k-point to the true top, and the gap of 5.3 eV is HSE06's by our DFT code. These values leave out spin–orbit coupling, which narrows the ground state's gap by 0.02 eV.", "The study in r²SCAN has these doubts. At a charge of −1, but for the move of the conduction-band bottom to HSE06's, electrons are bound hardly more deeply than in the perfect crystal, if at all, and may lie on the host. So that charge isn't counted. Whether a charge more negative than 0 is stable isn't known, since that turns on an energy that this method can't give. The hybrid ran only on its structures, so a level beside a charge of −1 isn't settled here either.", "As the Fermi level rises through the gap, the defect's charge seems to go from +1 to 0, then −1. (+1/0) lies 3.54 eV above the valence-band top and 1.74 eV below the conduction-band bottom. (0/−1) isn't settled, and came out 5.26 eV above the valence-band top and 0.02 eV below the conduction-band bottom.", "Counting from the valence-band top, the study from r²SCAN's energies, in the same gap, has (+1/0) at 3.71 eV; (0/−1) at 5.02 eV. Not all of that study's levels are settled.", "At a charge of +1, it has 6 O at 1.95 to 2.09 Å, where Zr had 6 O at 2.03 to 2.18 Å. At a charge of 0, with one unpaired electron and 77% of the atoms' spin on one Nb, it has 6 O at 1.99 to 2.10 Å, where Zr had 6 O at 2.03 to 2.18 Å. At a charge of −1, it has 6 O at 2.01 to 2.10 Å, where Zr had 6 O at 2.03 to 2.18 Å."], "on_the_method": {"known_error": "Twenty donors' levels were 0.13 eV from measured ones on average, but the eight deeper than 0.1 eV were 0.3 off and the worst 1.2."}}, "run_times": {"this_property": ["Our DFT code, HSE06 single point with band energies (68 atoms, 4 k-points, bands at 3 k-points): 6.5 min on 32 vCPUs (AMD EPYC).", "Our DFT code, r²SCAN single point with band energies (68 atoms, 24 k-points, bands at 4 k-points): 24 s on 16 vCPUs (AMD EPYC).", "Our DFT code, r²SCAN DFPT Γ-point phonons, permittivity and Born charges with their ground state (68 atoms, 8 k-points, further k-points of its own for the field's response): 4.9 min on 16 vCPUs (AMD EPYC).", "pydefect, finite-size charge corrections, 12 runs: 2 to 3 s each on 4 vCPUs (AMD EPYC), summing to 30 s.", "Its runs, timed or not, include those on the perfect crystal, and the semilocal search for the defect's structures."]}}